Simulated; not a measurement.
{"formula": "Ga6(BO3)5F3", "space_group": "P6_3/m", "property": "band gap under pressure", "method": {"name": "r²SCAN, from cells of slightly less and more volume with the shape and atoms relaxed, at 0 K", "program": "dft", "known_error": "In our tests of r²SCAN on nine mostly stiff crystals without moments, the gap's dE/d ln V was on average 1.0 eV from the measured one and its dE/dP 7 meV per GPa, though a soft crystal's error per GPa can be many times that."}, "notes": ["The remaining notes are on the crystal's structure and ground state.", "The gap in r²SCAN is typically 20 to 30% too narrow, by our tests."], "structure": {"cell": {"a": 8.759, "c": 8.458}, "sites": [["Ga", "12i", 0.0133, 0.3493, 0.074], ["B", "4f", "1/3", "2/3", 0.5513], ["B", "6h", 0.2333, 0.2295, 0.25], ["O", "6h", 0.3049, 0.1214, 0.25], ["O", "12i", 0.085, 0.8054, 0.1067], ["O", "12i", 0.1538, 0.5635, 0.5529], ["F", "6h", 0.1133, 0.5052, 0.25]], "relaxed_in": "r²SCAN", "starting_structure": "a guess, made by putting other elements into another crystal's structure, and relaxing or resizing it with learned potentials"}, "values": {"gap_slope_with_pressure_meV_per_GPa": 60.2, "gap_slope_with_log_volume_eV": -9.15, "least_direct_gap_slope_with_log_volume_eV": -9.12, "hydrostatic_bulk_modulus_GPa": 152}, "ground_state": {"method": "r²SCAN", "program": "dft", "energy_above_hull_meV_per_atom": 0, "band_gap_eV": 5.4, "magnetic_order": "none"}, "notes_on_the_results": {"notes": ["With 2% less and more volume (steps of 0.02 in ln V), and the shape and atoms relaxed, the pressure changes by +3.17 and −2.91 GPa, which is a bulk modulus of 152 GPa. Each 1% of volume changes a by 0.34% and c by 0.32%.", "The r²SCAN gap changes by +182 meV when squeezed and by −184 meV when stretched, so dE/d ln V is −9.15 eV and dE/dP is 60.2 meV per GPa.", "The least direct gap changes by +182 meV when squeezed and by −183 meV when stretched, so its dE/d ln V is −9.12 eV and its dE/dP is 60.0 meV per GPa."]}, "run_times": {"this_property": ["r²SCAN relaxation in a fixed cell, 5 runs (58 atoms, 5×5×5 k-mesh): from 12 s (1 step) to 22 s (5 steps) on 16 vCPUs, summing to 92 s.", "r²SCAN single point with band energies, 3 runs (58 atoms, 3×3×3 k-mesh, bands at 23 k-points): 15 to 19 s each on 16 vCPUs, summing to 52 s.", "Together these used 38 vCPU-minutes."]}}